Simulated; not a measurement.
{"formula": "RbNaLi6Si2O8", "space_group": "C2/m", "property": "Seebeck coefficient against doping and temperature", "of": {"carriers": "electrons"}, "method": {"name": "Boltzmann equation at a constant relaxation time, on r²SCAN's bands with spin–orbit coupling", "program": "The DFT code and BoltzTraP2 26.3.1", "known_error": "In our only tests with gaps over 1 eV in r²SCAN, on three oxides and TiCoSb, whose gaps reach 2.2 eV, it fell short of all 14 measured coefficients, typically by a third."}, "notes": ["BoltzTraP2 interpolated the bands from 127 k-points that symmetry leaves distinct, and misses further points near the edges by about 2 meV.", "Each mass is that of one parabolic band with as many electrons and the same conductivity or Seebeck coefficient.", "The values without an axis are for grains of all orientations side by side. In so low a symmetry the axes are the conductivity's principal ones, which are found anew at each doping and temperature.", "While one sign of carrier conducts, the coefficient depends on how the relaxation time changes with energy, and not on its length. The second set of values has scattering in proportion to the density of states, which in doped crystals missed measurements by more, nearly always falling short, and sometimes had the wrong sign.", "The highest power factor is sought among the dopings of 10¹⁷ to 10²¹ per cm³ that give the coefficient the carriers' own sign, and leave the Fermi level within 0.5 eV of the gap.", "Doping only moves the Fermi level in the static crystal's bands, which is crude at 10²¹ per cm³. Phonon drag and polarons are left out, and whether the crystal can be so doped or so heated isn't calculated.", "The remaining notes are on the crystal's structure and ground state.", "The gap in r²SCAN is typically 20 to 30% too narrow, by our tests."], "caution": "Some of these results are doubtful; see the notes after them.", "values": {"net_doping_per_cm3": [1e+18, 1e+19, 1e+20, 1e+21], "seebeck_coefficient_microvolt_per_K": {"300 K": [-414, -222, -73, null], "600 K": [-504, -308, -131, null], "900 K": [-557, -360, -175, null]}, "seebeck_coefficient_with_scattering_by_density_of_states_microvolt_per_K": {"300 K": [-364, -178, -48, null], "600 K": [-455, -261, -94, null], "900 K": [-507, -311, -131, null]}, "seebeck_coefficient_by_axis_microvolt_per_K": {"best conducting": {"300 K": [-414, -222, -73, null], "600 K": [-504, -308, -132, null], "900 K": [-558, -361, -176, null]}, "second": {"300 K": [-414, -222, -73, null], "600 K": [-504, -308, -131, null], "900 K": [-557, -360, -174, null]}, "third": {"300 K": [-414, -222, -73, null], "600 K": [-504, -308, -132, null], "900 K": [-558, -361, -175, null]}}, "conductivity_over_relaxation_time_1e18_per_ohm_m_s": {"300 K": [0.052, 0.51, 5.0, null], "600 K": [0.05, 0.5, 4.9, null], "900 K": [0.049, 0.49, 4.7, null]}, "conductivity_over_relaxation_time_by_axis_1e18_per_ohm_m_s": {"best conducting": {"300 K": [0.054, 0.54, 5.2, null], "600 K": [0.052, 0.52, 5.1, null], "900 K": [0.051, 0.51, 5.0, null]}, "second": {"300 K": [0.052, 0.52, 5.0, null], "600 K": [0.051, 0.51, 4.9, null], "900 K": [0.049, 0.49, 4.8, null]}, "third": {"300 K": [0.049, 0.48, 4.7, null], "600 K": [0.047, 0.47, 4.6, null], "900 K": [0.046, 0.46, 4.5, null]}}, "fermi_level_above_the_conduction_band_bottom_eV": {"300 K": [-0.06, 0.01, 0.14, null], "600 K": [-0.17, -0.05, 0.12, null], "900 K": [-0.31, -0.13, 0.1, null]}, "conductivity_mass_in_electron_masses": {"300 K": [0.55, 0.55, 0.57, null], "600 K": [0.56, 0.56, 0.58, null], "900 K": [0.58, 0.58, 0.59, null]}, "seebeck_mass_in_electron_masses": {"300 K": [0.54, 0.54, 0.54, null], "600 K": [0.54, 0.54, 0.55, null], "900 K": [0.55, 0.55, 0.55, null]}, "highest_power_factor_over_relaxation_time_1e10_W_per_m_K2_s": {"300 K": 3.0, "600 K": 8.4, "900 K": 15}, "doping_at_that_power_factor_per_cm3": {"300 K": 4e+19, "600 K": 9e+19, "900 K": 2e+20}, "seebeck_coefficient_at_that_power_factor_microvolt_per_K": {"300 K": -130, "600 K": -136, "900 K": -133}, "gap_of_these_bands_eV": 5.62}, "structure": {"cell": {"a": 15.65, "b": 6.291, "c": 7.775, "beta": 90.53}, "sites": [["Rb", "4i", 0.2447, 0, 0.4693], ["Na", "4g", 0, 0.252, 0], ["Li", "4i", 0.0671, 0, 0.2839], ["Li", "4i", 0.3587, 0, 0.1345], ["Li", "8j", 0.0715, 0.2534, 0.6276], ["Li", "8j", 0.1866, 0.2574, 0.1385], ["Si", "4i", 0.1461, 0, 0.8599], ["Si", "4i", 0.4293, 0, 0.7081], ["O", "4i", 0.0522, 0, 0.7633], ["O", "4i", 0.1313, 0, 0.0683], ["O", "4i", 0.3839, 0, 0.8979], ["O", "4i", 0.4674, 0, 0.2576], ["O", "8j", 0.1004, 0.281, 0.3902], ["O", "8j", 0.1948, 0.219, 0.8018]], "relaxed_in": "r²SCAN", "starting_structure": "a calculated one from the Materials Project"}, "ground_state": {"method": "r²SCAN", "program": "dft", "energy_above_hull_meV_per_atom": 0, "magnetic_order": "none"}, "notes_on_the_results": {"notes": ["The bands have a gap of 5.62 eV, against a gap of 5.62 eV without spin–orbit coupling.", "Within 0.3 eV of their bottom, the conduction bands have minima at Γ (one valley).", "A null Seebeck coefficient at one doping is where the Fermi level would lie over 0.5 eV beyond the gap, which wasn't calculated."]}, "run_times": {"this_property": ["r²SCAN+SOC single point with band energies, 3 runs (36 atoms, 30 k-points): from 63 s (bands at 42 k-points) to 1.8 min (bands at 93 k-points) on 16 vCPUs (Intel Xeon), summing to 4.0 min.", "BoltzTraP2, band interpolation and Boltzmann transport (36 atoms, 18 bands, 127 irreducible k-points): 5 s on 4 vCPUs (Intel Xeon).", "BoltzTraP2, band interpolation and search for valleys (36 atoms, 18 bands, 127 irreducible k-points): 3 s on 4 vCPUs (AMD EPYC).", "Together these used 65 vCPU-minutes."]}}